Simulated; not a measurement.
{"property": "capture of carriers at a defect's level", "host": "monoclinic HfO₂", "formula": "HfO2", "space_group": "P2_1/c", "defect": "Ti on a site of Hf next to an interstitial H", "symbol": "Ti_Hf–H_i", "level": "(-1/-2)", "method": "Every value is calculated by DFT, and not measured, in our plane-wave PAW DFT code. Each is under its method's name: the screened hybrid HSE06; DD-r²SCAN, which is r²SCAN with a share of 1/ε∞ = 0.22 of unscreened exact exchange; the middle-range hybrid HISS; or plain r²SCAN, whose gap is too narrow. The cell has 144 sites, on r²SCAN's lattice, with one mean-value k-point and smooth cutoffs centred on 510 eV (HSE06 and HISS) and 540 eV (DD-r²SCAN and r²SCAN). Each charge's start came from a search of many sites, shapes and spins in r²SCAN and HSE06, on an earlier build. HSE06 relaxed those starts. To find two states that a downhill path joins, one charge's structure is then given the other charge and relaxed. Each method relaxed both states at those spins, and followed each along the line through the minima, with closed shells kept unpolarised. Lower electronic states were searched for at both minima's structures, and not at the other points. The points take a looser SCF tolerance than the default, which moved a test's energy by under 0.2 meV. Where the carrier leaves its orbital on the defect, the difference of the two curves is extended as a straight line. Levels have Kumagai and Oba's correction (Phys. Rev. B 89, 195205), and count from that method's own band edges. The ions beyond the cell are added, as a second vibration that a point charge displaces, to the relaxation energies, Huang–Rhys factors, light, barriers and cross-sections. Cross-sections follow Alkauskas, Yan and Van de Walle (Phys. Rev. B 90, 075202), on each method's anharmonic curves. All take HSE06's electron–phonon coupling with the bands within 26 meV of the edge, uncorrected for the cell's charge, and a point charge's Sommerfeld factor at HSE06's harmonic mean mass. That analysis is by our own code. There is no spin–orbit coupling, dispersion term, vibrational entropy or narrowing of the gap by vibrations.", "lab_check": {"result": "This kind missed most of the marks that were set before it was compared with measurements. Only its levels passed. The figures are HSE06's, mostly for Si, Ge and GaN, and no gate oxide or silicon nitride was checked.", "levels": "Passed in HSE06 and DD-r²SCAN, and missed in the other two. 55 of 57 were found, and missed by 0.13 eV on average (10% of the gap), and by up to 0.67. DD-r²SCAN's missed by 0.13, HISS's by 0.18 and r²SCAN's by 0.28. Differences within a host missed by 0.14 eV, which is 90% of their mean size, though those over 0.2 eV had the right sign in 93% of pairs. The only three in oxides (Ga₂O₃ and ZnO) were all about 0.4 eV too shallow (34 to 71% of their depth). HSE06's gaps of GaN and AlN are 8% too narrow, and the other hybrids' 5 to 16% too wide. Oxides' gaps may be further off.", "relaxation_energies": "Missed. 20 were too large by 0.17 eV on average (53% of the measured mean), as an offset and not a factor, and the other hybrids' were larger still. In GaN about 0.07 eV of that comes from how the measured ones are defined. Changes within a host were good to 28%, and those over 0.1 eV had the right sign in 96% of pairs. Ten phonon energies were 37% too low, largely as they leave out the ions beyond the cell.", "light": "Missed. All 16 energies were too low, by 0.45 eV on average (17%; DD-r²SCAN's missed by 12% and HISS's by 11%) and by up to 1.3 in ZnO, though changes over 0.2 eV within a host all had the right sign. Ten widths in GaN were within 11% on average, but their order was unreliable.", "cross_sections": "Missed badly. 30 of 44 got a value. The 16 that release under three times their relaxation energy were off by a median factor of 10, and by up to 10⁵. The other 14 were off by a median factor of about 6,000, and by up to 10¹⁰ or more, nearly all too low, as were all 7 at attractive centres.", "barriers": "Missed. The cross-sections' own had a value for only 11, which missed by 0.02 eV on average, or as much as their size. Of the 16 classical barriers on the curves, 8 were under 0.1 eV, and the rest were 0.12 to 2.3 eV. So a high barrier or a small cross-section here doesn't show that the real capture is slow."}, "known_error": "A random sample, of 69 levels of 25 defects, was repeated in HSE06 in a cell about twice as large, at one k-point. In gaps over 2 eV the levels moved by 0.3% of the gap on average, the relaxation energies by 1.5% of their mean and the barriers by 5% of theirs. In narrower gaps those were 1.3%, 7% and 27%, the last mostly in a few cases. Cross-sections typically moved under twofold, but at worst by over 10⁵ (in Ge). By the later, fuller set of those repeats, about one in nine distances between the minima, and one in seven Huang–Rhys factors, moved by 10% or more. Searching 26 crossings in all coordinates changed their barriers by about 20% of their mean, and lowered 5 by over 0.1 eV. In a small cell, VASP's HSE06 repeated 172 sums of the two relaxation energies to 0.3% of their mean in the wider gaps, and to 0.5% in the narrower. In one more it ended in another electronic state, and was 55% higher. A barrier that rests on an extended curve is rough. Searching 61 defects again, with three times the random moves, found a lower state at 7 of their 183 stable charges (4%).", "definitions": "Q is the mass-weighted distance along the straight line from the higher charge's minimum (x = 0) to the lower's (x = 1). A charge's relaxation energy is its energy at the other's structure above its own minimum. Its phonon energy is from the cell's curvature along Q about that minimum, and its Huang–Rhys factor counts the phonons in its relaxation. A barrier on the curves is the least classical energy at which the two states meet, with the carrier at its band's edge. Tunnelling or a crossing off the line can make a real activation energy far lower, and a repulsive centre's field adds to it. Marcus's is (released − λ)²/4λ, for the mean relaxation energy λ, where the two are within twofold. A capture is inverted if it releases more than the final charge's relaxation energy. Light's energies are vertical ones, between the level and that band's edge. They're given where they lie in the gap and both charges keep the carrier on the defect, and don't show that it glows. A width is at half height, for a Gaussian. It takes one vibration along the line for all those in the cell, and so is narrower than they would give wherever soft and stiff ones both take part. A cross-section is for direct capture by many phonons alone, into one final structure, and is the coefficient over √(3kT/m), with the density-of-states mass. It leaves out capture through excited or hydrogen-like states, other vibrations, Auger capture and light, so a real one can be far larger. The carrier is taken to be in its band, though many oxides trap holes by themselves. A host's atom between the sites, with an empty site beside it, has sometimes just swung aside by about 1 Å, with its bonds whole. A small v is a vacancy.", "notes_with_values_in_HSE06_unless_they_name_another_method": ["In this host HSE06 traps a hole with no defect, about 0.11 eV from its band's edge. So a defect binds one only by as much as its level is deeper than that.", "Some of these results are doubtful; see the notes after them."], "band_gap_eV": {"HSE06": 5.72, "DD-r²SCAN": 6.58, "HISS": 6.58, "r²SCAN": 4.59}, "level_above_valence_band_eV": {"HSE06": 3.92, "DD-r²SCAN": 4.22, "HISS": 4.09, "r²SCAN": 3.49}, "distance_between_the_minima_u½Å": {"HSE06": 1.73, "DD-r²SCAN": 1.73, "HISS": 1.75, "r²SCAN": 1.6}, "longest_move_of_an_atom_Å": {"HSE06": 0.14, "DD-r²SCAN": 0.14, "HISS": 0.14, "r²SCAN": 0.13}, "part_of_each_relaxation_energy_from_ions_beyond_the_cell_eV": 0.28, "states": [{"charge": -1, "net_spin_μB": 0, "structure_in_HSE06": "One H lies between the sites, with 2 Hf at 1.97 to 2.05 Å and 4 O at 2.10 to 2.27 Å. One Ti lies on a 7-fold site of Hf, with 7 O at 1.84 to 2.38 Å. Those two atoms are 3.05 Å apart.", "relaxation_energy_eV": {"HSE06": 1.04, "DD-r²SCAN": 1.07, "HISS": 1.14, "r²SCAN": 0.92}, "phonon_energy_meV": {"HSE06": 48, "DD-r²SCAN": 49, "HISS": 51, "r²SCAN": 47}, "Huang_Rhys_factor": {"HSE06": 19.0, "DD-r²SCAN": 19.0, "HISS": 20.0, "r²SCAN": 17.0}}, {"charge": -2, "net_spin_μB": 1, "structure_in_HSE06": "One H lies between the sites, with 2 Hf at 1.98 to 2.00 Å and 4 O at 2.16 to 2.26 Å. One Ti lies on a 7-fold site of Hf, with 7 O at 1.96 to 2.39 Å. Those two atoms are 3.04 Å apart.", "relaxation_energy_eV": {"HSE06": 1.09, "DD-r²SCAN": 1.13, "HISS": 1.2, "r²SCAN": 0.94}, "phonon_energy_meV": {"HSE06": 46, "DD-r²SCAN": 47, "HISS": 48, "r²SCAN": 46}, "Huang_Rhys_factor": {"HSE06": 21.0, "DD-r²SCAN": 21.0, "HISS": 22.0, "r²SCAN": 18.0}}], "electron_capture": {"reaction": "Ti_Hf–H_i(-1) + e⁻ → Ti_Hf–H_i(-2)", "centre": "repulsive", "energy_released_eV": {"HSE06": 1.8, "DD-r²SCAN": 2.36, "HISS": 2.48, "r²SCAN": 1.1}, "barrier_rests_on_an_extended_curve_in": "r²SCAN", "barrier_on_the_curves_eV": {"r²SCAN": 0.01}, "Marcus's_barrier_eV": {"HSE06": 0.13, "DD-r²SCAN": 0.36, "HISS": 0.37, "r²SCAN": 0.01}, "emitted_light_eV": {"HSE06": 0.71, "DD-r²SCAN": 1.23, "HISS": 1.28, "r²SCAN": 0.16}, "its_width_at_0_K_eV": {"DD-r²SCAN": 0.61, "HISS": 0.63}, "absorbed_light_that_frees_the_carrier_eV": {"HSE06": 2.84, "DD-r²SCAN": 3.43, "HISS": 3.63, "r²SCAN": 2.02}, "doubts_on_the_cross_section": "With the coupling at Ti_Hf–H_i(-1) instead, HSE06 gives 1.4e-19 cm².", "direct_multiphonon_cross_section_at_300_K_cm²": {"HSE06": 1.9e-18, "DD-r²SCAN": 2.5e-20, "HISS": 2.3e-20, "r²SCAN": 2e-17}, "its_range_among_the_hybrids_in_decades": 1.9, "in_HSE06": {"coupling_eV_per_u½Å": 0.019, "coupling_taken_at": "Ti_Hf–H_i(-2)", "Sommerfeld_factor_at_300_K": 0.009, "coefficient_at_300_K_cm³_per_s": 1.8e-11, "cross_section_cm²": {"150 K": 3.2e-19, "450 K": 5.5e-18}, "its_activation_energy_near_300_K_eV": 0.07}}, "hole_capture": {"reaction": "Ti_Hf–H_i(-2) + h⁺ → Ti_Hf–H_i(-1)", "centre": "attractive", "energy_released_eV": {"HSE06": 3.92, "DD-r²SCAN": 4.22, "HISS": 4.09, "r²SCAN": 3.49}, "barrier_on_the_curves_eV": {"DD-r²SCAN": "over 2.5"}, "Marcus's_barrier_eV": {"HSE06": 1.93, "DD-r²SCAN": 2.2, "HISS": 1.82, "r²SCAN": 1.77}, "emitted_light_eV": {"HSE06": 2.88, "DD-r²SCAN": 3.15, "HISS": 2.95, "r²SCAN": 2.57}, "its_width_at_0_K_eV": {"HSE06": 0.55, "DD-r²SCAN": 0.56, "HISS": 0.58, "r²SCAN": 0.53}, "absorbed_light_that_frees_the_carrier_eV": {"HSE06": 5.01, "DD-r²SCAN": 5.35, "HISS": 5.29, "r²SCAN": 4.42}, "doubts_on_the_cross_section": "In HSE06 the capture releases over three times its relaxation energy, where one vibration gives far too little, and other routes usually take over. An attractive centre often captures much faster through its hydrogen-like states.", "direct_multiphonon_cross_section_at_300_K_cm²": {"HSE06": "under 1e-24", "DD-r²SCAN": "under 1e-24", "HISS": "under 1e-24", "r²SCAN": "under 1e-24"}, "in_HSE06": {"coupling_eV_per_u½Å": 0.014, "coupling_taken_at": "Ti_Hf–H_i(-1)", "Sommerfeld_factor_at_300_K": 30.0}}, "agreement_between_methods": {"the_level_lies": {"in the gap's upper half": "HSE06, DD-r²SCAN, HISS and r²SCAN"}, "the_lower_barrier_on_the_curves_is": {"the electron's": "HSE06, DD-r²SCAN, HISS and r²SCAN"}, "the_electron's_capture_is": {"inverted": "HSE06, DD-r²SCAN, HISS and r²SCAN"}, "the_hole's_capture_is": {"inverted": "HSE06, DD-r²SCAN, HISS and r²SCAN"}, "range_of_λ_among_the_hybrids_as_percent_of_its_mean": 10}, "atoms_in_HSE06": {"orbital_that_takes_the_carrier": "By Löwdin's projections at x = 0.5 and one k-point, which can make like atoms differ, it has 85% on Ti1 (mostly d), and 0% on the half of the atoms that is furthest from the defect.", "bonds_and_near_distances_that_change_most_Å_from_-1_to_-2": ["O2–Ti1 1.882 → 2.036", "O1–Ti1 1.837 → 1.958", "O6–Hf6 2.313 → 2.214", "Hf3–H1 2.377 → 2.474", "O2–Hf4 2.134 → 2.039", "Hf5–O2 2.195 → 2.106"], "columns": "atom | place at x = 0, in Å from the defect's middle | move to x = 1, in Å | moments at x = 0 and 1, in μB | Bader charges likewise", "nearest_atoms": ["Ti1 | 1.41 0.27 -0.51 | 0.05 -0.04 -0.01 | 0.00 0.88 | 2.41 2.09", "H1 | -1.41 -0.27 0.51 | 0.07 0.01 0.05 | 0.00 0.00 | -0.51 -0.53", "O1 | 0.06 -0.92 -0.84 | -0.03 -0.12 -0.07 | 0.00 0.01 | -1.24 -1.33", "O2 | 0.36 1.64 0.24 | -0.01 0.12 0.02 | 0.00 0.01 | -1.29 -1.35", "Hf1 | -1.38 -2.20 0.09 | 0.03 0.01 -0.01 | 0.00 0.00 | 2.70 2.69", "O3 | 0.77 0.92 -2.29 | -0.04 0.04 -0.05 | 0.00 0.01 | -1.31 -1.34", "Hf2 | -1.83 -0.17 2.51 | 0.01 -0.01 -0.01 | 0.00 0.00 | 2.71 2.70", "O4 | 3.01 1.34 -1.38 | 0.04 0.03 -0.04 | 0.00 0.01 | -1.39 -1.41", "O5 | -3.20 -1.30 1.04 | 0.01 0.01 -0.01 | 0.00 0.00 | -1.40 -1.40", "O6 | 2.13 -1.15 0.93 | 0.01 -0.09 0.08 | 0.00 0.02 | -1.39 -1.41", "O7 | -2.56 1.39 1.24 | -0.01 -0.01 -0.01 | 0.00 0.00 | -1.40 -1.40", "O8 | -0.72 -1.82 2.02 | -0.01 -0.03 0.02 | 0.00 0.00 | -1.35 -1.35", "O9 | 2.62 -1.30 -1.67 | 0.02 -0.01 0.00 | 0.00 0.01 | -1.39 -1.39", "Hf3 | -3.56 0.24 -0.38 | -0.01 0.01 -0.01 | 0.00 0.00 | 2.75 2.76", "Hf4 | -1.39 2.83 0.00 | 0.03 -0.01 0.01 | 0.00 0.00 | 2.77 2.76", "Hf5 | 1.09 2.39 2.17 | -0.02 -0.01 -0.03 | 0.00 0.01 | 2.77 2.76"]}, "curves_in_HSE06": {"columns": "x | Q in u½Å | the cell's energy in eV above its own minimum, of Ti_Hf–H_i(-1) | of Ti_Hf–H_i(-2). Brackets mark a point that the curve leaves out, as one charge's electrons are changing their state there or before it, and a dash one that wasn't obtained.", "points": ["-1.61 | -2.78 | 2.626 | –", "-1.22 | -2.10 | 1.422 | –", "-0.82 | -1.42 | 0.619 | (2.704)", "-0.42 | -0.72 | 0.153 | 1.657", "0.00 | 0.00 | 0.000 | 0.802", "0.25 | 0.43 | 0.050 | 0.444", "0.50 | 0.86 | 0.197 | 0.194", "0.75 | 1.29 | 0.433 | 0.048", "1.00 | 1.73 | 0.753 | 0.000", "1.43 | 2.46 | 1.478 | 0.134", "1.90 | 3.29 | 2.545 | 0.592", "2.40 | 4.15 | 3.915 | 1.393", "2.93 | 5.06 | 5.648 | 2.595"]}, "host_crystal": {"primitive_cell_Å": ["5.1136 0.0000 -0.0068", "0.0000 5.1816 0.0000", "-0.8647 0.0000 5.2237"], "supercell_matrix": [[-1, 2, -1], [1, 2, 1], [2, -1, -1]], "nearest_image_Å": 12.4, "means_over_directions_in_r²SCAN": {"optical_permittivity": 4.55, "static_permittivity": 17.6, "mean_longitudinal_optical_phonon_meV": 83}, "masses_of_one_band_and_valley_in_HSE06": {"electron": {"density_of_states": 1.6, "harmonic_mean": 1.3}, "hole": {"density_of_states": 3.1, "harmonic_mean": 2.7}}}, "notes_on_the_results": {"notes_with_values_in_HSE06_unless_they_name_another_method": ["This Ti_Hf–H_i(-1) lies 0.17 eV above the lowest that was found at that charge, and so is metastable. The level between the two charges' lowest states is at 4.09 eV from the valence band's edge.", "Ti_Hf–H_i(-1) is never the lowest charge (a negative U), by at least 0.31 eV: 0 and -2 are equal at 4.40 eV from the valence band's edge.", "In the search for starts this pair at -2 lay above its separated parts at every Fermi level, so there it isn't bound, and would last only while they can't move."]}, "run_times": ["HSE06 relaxation and search for lower electronic states in our DFT code, 4 runs (145 atoms): 32 to 46 s each on one H100.", "HSE06 in our DFT code: both charges' relaxations, the points of both curves, and the searches for lower electronic states (145 atoms): 273 s on one H100.", "HSE06 relaxation of the perfect supercell, and band edges in the primitive cell, in our DFT code (144 atoms): 19 s on one H200.", "HSE06 electron–phonon couplings with the band edges in our DFT code (145 atoms): 197 s on one H100.", "DD-r²SCAN in our DFT code: both charges' relaxations, the points of both curves, and the searches for lower electronic states (145 atoms): 349 s on one H100.", "DD-r²SCAN relaxation of the perfect supercell, and band edges in the primitive cell, in our DFT code (144 atoms): 17 s on one H200.", "HISS in our DFT code: both charges' relaxations, the points of both curves, and the searches for lower electronic states (145 atoms): 356 s on one H100.", "HISS relaxation of the perfect supercell, and band edges in the primitive cell, in our DFT code (144 atoms): 49 s on one H200.", "r²SCAN in our DFT code: both charges' relaxations, the points of both curves, and the searches for lower electronic states (145 atoms): 1,222 s on 32 vCPUs (AMD EPYC 9755).", "r²SCAN relaxation of the perfect supercell, and band edges in the primitive cell, in our DFT code (144 atoms): 20 s on 32 vCPUs (AMD EPYC)."]}